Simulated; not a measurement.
{"title": "A matched pair for the selective deposition of Mo: MoCl₅, with SiMe₃(NMe₂) as the inhibitor, on Mo(110) and on fluorinated HfO₂", "precursor": "MoCl₅ [molybdenum pentachloride]", "inhibitor": "SiMe₃(NMe₂) [(dimethylamino)trimethylsilane]", "co-reactant": "H₂ [hydrogen]", "series": ["Selective deposition: MoCl₅ [molybdenum pentachloride], after SiMe₃(NMe₂) [(dimethylamino)trimethylsilane], on two surfaces. The first is bare Mo(110), and the second is each member in turn"], "method": "Plane-wave PAW DFT, on periodic slabs. Learned potentials quenched any glass and proposed the poses and paths, and r²SCAN+rVV10 refined the lowest, so it gives the structures, bond lengths and charges. The other functionals' energies are single points on those structures, with hybrids only where the slab has a gap. A lower pose or path may exist, and only a few sorts of first reaction were searched. On a layer those were up to three sorts at what is left of the surface, and one attack on the inhibitor.", "known_errors": "Such calculations failed our test of whether they predict a measured selectivity. A kinetic rule, which we fixed beforehand, turned their energies into a call of growth on one surface, on the other, or with no selectivity. It was right for 22 of 50 published cases (44%), where always saying “no selectivity” is right for 25. Of the 25 selective cases it got 6 and had 3 backwards, and it called 9 of the other 25 selective. Where all the functionals agreed it was right for 19 of 38. On 24 further cases it got 11, as does that same guess. This tests the slabs, the energies and that rule together, and says nothing of any one energy's accuracy. The simpler comparisons of rates that are given here weren't tested themselves, and neither they nor the methods' agreement should be read as a forecast of whether or where a film grows. Each surface is one small, ideal patch, which is taken to stay as it is. A rate is that of the most reactive site that was found, however scarce, so a face with few such sites can seem as reactive as one with many. Steps, grain boundaries, dirt, later reactions, the precursor's decomposition in the gas and the growth of nuclei are left out, so a ratio of first steps' rates isn't a film's selectivity. This method's transition states missed our check against measurements: r²SCAN+rVV10 put 18 of 19, mostly of small molecules on silicon and metals, lower against the gas than experiments do, and was off by 0.38 eV on average (76% of their mean size, or 3.7 decades in a rate at 250 °C), and rev-vdW-DF2 by 0.30 eV (59%). A second check judged r²SCAN+rVV10's mean errors by pass marks that we fixed beforehand. Its measurements are mostly of small molecules, and its desorptions mostly of weakly bound ones, near 200 K. The 55 free-energy barriers to desorption from metals were 22% off, mostly too high, which passes, but is no better than guessing one value for all (rev-vdW-DF2 was 30% off, mostly too low, and misses). Without Au and Ag r²SCAN+rVV10's error is 32%, which would miss. The 31 on bare oxides and graphite were 18% off, which passes (rev-vdW-DF2 was 29% off, and misses). The 20 prefactors of desorption were 1.5 decades off, mostly too high, which only just passes, but is no better than guessing one value for all. The 16 free-energy barriers to a first reaction on metals were 26% off, mostly too low, which misses (rev-vdW-DF2 was 26% off, mostly too low, and misses). The 14 free-energy barriers to a layer's decomposition on metals were 51% off, mostly too high, which misses, and is no better than guessing one value for all (rev-vdW-DF2 was 50% off, and misses). The worst was four times too high, in a perfect layer that left its fragments no free site, and 3 more layers gave no value. The 10 chances that a precursor reacts at a collision were 4.2 decades off, too high in 8, which misses, and is no better than guessing one value for all (rev-vdW-DF2 was 4.0 decades off, too high in 8, and misses). About half of those references are our estimates from the dose that saturates a face, whereas the calculation is for its best site. The 12 chances that H₂ or CH₄ reacts at a collision with a metal were 1.6 decades off, too high in 12, which passes (rev-vdW-DF2 was 1.0 decades off, too high in 10, and passes). The 43 full layers' densities were 27% off, which misses. On metals the outcome was right for 42 of 43 molecules that react on heating, and 18 of 27 that leave whole, which misses. Another 5 of its slowest cases hadn't ended. No rate was checked for a precursor of Mo, Ru or Hf, on a native oxide, or for any precursor on a layer. The fluorinated HfO₂ slab isn't in its lowest form. The values here count from the slab as it was prepared, unless they say otherwise.", "definitions": "Energies are electronic ones, in eV, with no zero-point term. A binding energy, a top and a reaction energy count from the surface and the molecule apart, and are negative where they lie lower. A reaction's top is its highest saddle, or what stands in for one, and its products may lie higher still. Its barrier is that top above the whole molecule's bound state, as it's given. No barrier was searched between that state and the gas or a path's start, so the desorption barrier is taken as the binding's size. A reaction's values are those of the site where its path was followed, and its product may lie lower at another. A table of the fastest reaction's rates takes each method's own fastest at each temperature. But on a layer each reaction's way in from the gas was followed too, and gives the top where it's the harder step. A layer's loss counts from the intact layer, with any co-reactant apart. It's that of one of the better-held molecules, so a weaker one may go sooner, and the last ones later. A method that has no value for it is given r²SCAN+rVV10's in the fates. Those and the uptakes are a freshly dosed layer's, before any co-reactant. A star marks what is bound to the surface, and ·H a molecule or ligand that has taken up a hydrogen.", "rates": {"about": "Rates are by transition-state theory, from each named method's energies on r²SCAN+rVV10's structures, with a value for each temperature. The spread is the range of the methods' logarithms. rev-vdW-DF2 and optB88-vdW are close kin, so their agreement shows little. Gases are ideal, with their translation, rigid rotation, symmetry number and spin. Calculated vibrations are r²SCAN+rVV10's harmonic ones, of the whole molecule and of the surface's light atoms that it engages. A small imaginary one counts as real, and any under 50 cm⁻¹ is raised to that. Vibrations from the clean face are r²SCAN+rVV10's harmonic ones for the same sort of state without the inhibitor, so they leave out any entropy that crowding takes. Estimated vibrations come from a rule of ours, which turns a gas's rigid motions into soft vibrations and is fitted to calculated ones, so their prefactors are only typical ones. On 919 calculated states, most of them outside that fit, it misses the free energy's thermal part by 12% on average (about 13-fold in a rate at 280 °C), and by far more with bulky ligands, so it's shifted to match a like calculated state where there is one. Every site is taken to cover 0.2 nm², to match the calculated one, to ignore its neighbours and to trap each molecule that strikes it while it's empty. Desorption follows from that by detailed balance. “At once” marks a constant over kT/h, about 10¹³ s⁻¹, where this theory fails and no spread is given. A reaction's rate is how fast an unreacted site is converted for good, if that were its only reaction. A product can fall back until its by-product leaves, or until a further step uses it up, which is assumed to take a second. Only the time that a site spends unreacted is counted, so a rate can exceed that step's. A reaction with no barrier, whose product lies below the bound molecule, is taken straight from the gas, with no wait as that molecule, so its rate is an upper limit. A layer's group that leaves as a molecule counts as lost only once it's in the gas. An H atom that splits off an arriving molecule on a metal is assumed not to return. The rate includes the wait for a molecule, so it can't exceed the collisions, and methods that all reach that limit may still differ on the barrier. Tunnelling, other conformers and a weakly bound molecule's free gliding are left out, so the spread isn't the whole error. These are single steps on an ideal face, and not rates of growth.", "celsius": [250, 400, 550], "pressures_Pa": {"precursor": 10, "inhibitor": 100, "co-reactant": 100}}, "surfaces": {"Mo(110)": {"is": "bare Mo(110)", "work_function_eV": {"r²SCAN+rVV10": 4.74}}, "fluorinated HfO₂": {"is": "amorphous HfO₂ with 6.7 F per nm²", "note": "This is one patch of 1.2 nm² of one glass, whose sites differ from each other and from other patches'.", "slab's_band_edges_from_the_vacuum_eV": {"r²SCAN+rVV10": {"highest_filled": -7.09, "lowest_empty": -2.74}, "HSE06-D3(BJ)": {"highest_filled": -7.78, "lowest_empty": -2.33}}}}, "precursor_on_the_clean_surfaces": {"Mo(110)": {"cell": "1.12 nm², 64 atoms before the gas, 3×3 k-points and 510 eV", "doubts": ["Some of these results are doubtful; see the notes after them."], "whole_molecule": {"held_by": "4 bonds between its Mo and the face's Mo and 8 bonds between its Cl and the face's Mo", "shortest_distances_Å": {"its Mo to the face's Mo": 2.58, "its Cl to the face's Mo": 2.41}, "its_most_stretched_bond": "Mo–Cl, by 16%", "bader_charge_of_the_bound_molecule_e": -1.8, "binding_energy_eV": {"r²SCAN+rVV10": -6.78, "rev-vdW-DF2": -6.31, "optB88-vdW": -6.23, "spread": "0.55 eV (8%)"}, "vibrations": "calculated", "desorption": {"log10_prefactor_per_second_at_400_C": 17.4, "log10_rate_constant_per_second": {"r²SCAN+rVV10": [-46.6, -32.3, -23.3], "rev-vdW-DF2": [-42.0, -28.8, -20.4], "optB88-vdW": [-41.3, -28.2, -19.9], "spread": [5.3, 4.1, 3.4]}}}, "fastest_reaction_by_r²SCAN+rVV10_at_400_C": {"equation": "MoCl₅ → MoCl₄* + Cl*", "doubts": ["Some of these results are doubtful; see the notes after them."], "sort": "scission of its Mo–Cl bond", "bader_charge_of_the_gas's_atoms_at_its_end_e": -2.19, "reaction_energy_eV": {"r²SCAN+rVV10": -7.56, "rev-vdW-DF2": -6.98, "optB88-vdW": -6.85, "spread": "0.71 eV (9%)"}, "vibrations": "calculated", "notes_on_the_results": {"doubts": ["No barrier was found on the path to its product, so its rate is an upper limit."]}}, "notes_on_the_results": {"doubts": ["The search for poses also met a reacted state (MoCl₅ → MoCl₃* + Cl* + Cl*) at about -7.7 eV in r²SCAN+rVV10, below the bound molecule and every product on the surface that is given. No path to it is given, so the molecule may be held more firmly than these values and rates suggest."]}}}, "inhibitor_on_the_clean_surfaces": {"Mo(110)": {"cell": "1.12 nm², 64 atoms before the gas, 3×3 k-points and 510 eV", "whole_molecule": {"held_by": "1 bond between its N and the face's Mo", "shortest_distances_Å": {"its N to the face's Mo": 2.45}, "its_most_stretched_bond": "Si–N, by 5%", "bader_charge_of_the_bound_molecule_e": -0.12, "binding_energy_eV": {"r²SCAN+rVV10": -1.33, "optB88-vdW": -1.15}, "vibrations": "calculated", "desorption": {"log10_prefactor_per_second_at_400_C": 18.3, "log10_rate_constant_per_second": {"r²SCAN+rVV10": [6.1, 8.9, 10.6], "rev-vdW-DF2": [8.4, 10.6, 12.0], "optB88-vdW": [7.9, 10.3, 11.7], "spread": [2.3, 1.4]}}}, "fastest_reaction_by_r²SCAN+rVV10_at_400_C": {"equation": "SiMe₃(NMe₂) → C₅H₁₄NSi* + H*, by C–H scission", "doubts": ["Some of these results are doubtful; see the notes after them."], "sort": "scission of one of its C–H bonds", "lengths_at_its_top_Å": {"C–H, parting": 1.43}, "bader_charge_of_the_gas's_atoms_at_its_end_e": -1.11, "reaction_energy_eV": {"r²SCAN+rVV10": -2.35, "rev-vdW-DF2": -2.03, "optB88-vdW": -1.97, "spread": "0.38 eV (16%)"}, "vibrations": "calculated", "log10_prefactor_per_second_at_400_C": 12.0, "notes_on_the_results": {"doubts": ["By r²SCAN+rVV10 at 400 °C its H could return within a second, so its rate holds only if that H is carried off.", "Its reaction energy is that of a lower form of the product, to which no way was calculated."]}}, "other_reactions": [{"equation": "SiMe₃(NMe₂) → SiC₄H₁₂N* + CH₃*", "doubts": ["Some of these results are doubtful; see the notes after them."], "r²SCAN+rVV10": {"reaction_energy_eV": -2.36}, "notes_on_the_results": {"doubts": ["At 400 °C its product mostly falls back.", "Its reaction energy is that of a lower form of the product, to which no way was calculated."]}}, {"equation": "SiMe₃(NMe₂) → SiMe₃* + NMe₂*", "doubts": ["Some of these results are doubtful; see the notes after them."], "r²SCAN+rVV10": {"reaction_energy_eV": -2.42}, "notes_on_the_results": {"doubts": ["No path was found.", "On its path the molecule comes near its periodic image, so the values include that contact."]}}]}, "fluorinated HfO₂": {"cell": "1.19 nm², 97 atoms before the gas, 1×1 k-points and 570 eV", "whole_molecule": {"held_by": "1 bond between its N and the face's Hf", "shortest_distances_Å": {"its N to the face's Hf": 2.53}, "its_most_stretched_bond": "Si–N, by 5%", "bader_charge_of_the_bound_molecule_e": 0.07, "binding_energy_eV": {"r²SCAN+rVV10": -1.56, "rev-vdW-DF2": -1.28, "optB88-vdW": -1.57, "HSE06-D3(BJ)": -1.66, "ωB97M-V": -1.67, "spread": "0.39 eV (25%)"}, "vibrations": "calculated", "desorption": {"log10_prefactor_per_second_at_400_C": 19.1, "log10_rate_constant_per_second": {"r²SCAN+rVV10": [5.7, 8.8, 10.6], "rev-vdW-DF2": [8.4, 10.8, 12.3], "optB88-vdW": [5.6, 8.7, 10.6], "HSE06-D3(BJ)": [4.7, 8.0, 10.0], "ωB97M-V": [4.7, 7.9, 10.0], "spread": [3.7, 2.9, 2.3]}}}, "fastest_reaction_by_r²SCAN+rVV10_at_400_C": {"equation": "F* + SiMe₃(NMe₂) → NMe₂* + SiMe₃F", "sort": "a swap of its NMe₂ for the face's F", "lengths_at_its_top_Å": {"Si–N, parting": 2.5, "Si–F, forming": 1.77, "N–Hf, forming": 2.17}, "vibrations": "calculated", "log10_prefactor_per_second_at_400_C": 12.9}, "other_reactions": [{"equation": "SiMe₃(NMe₂) → SiMe₃* + NMe₂*", "r²SCAN+rVV10": {"reaction_energy_eV": -1.24}, "notes_on_the_results": {"doubts": ["At 400 °C its product mostly falls back.", "A path with a saddle 0.16 eV lower was passed over, for its poorer product or its other stages."]}}]}}, "inhibitor_layers": {"Mo(110)": {"form": "a layer of SiC₅H₁₄N from SiMe₃(NMe₂), held by C–Mo and N–Mo bonds (SiMe₃(NMe₂) → SiC₅H₁₄N* + ½ H₂)", "molecules_in_the_cell": 3, "molecules_per_nm2": 2.0, "height_Å": 5.5, "bonds_to_the_face": {"C–Mo": {"for_each_molecule": 2.3, "mean_Å": 2.36}, "N–Mo": {"for_each_molecule": 1.0, "mean_Å": 2.44}}, "share_of_the_face_hidden_from_above": 0.82, "widest_opening_with_one_missing_Å": 7.2, "energy_of_adding_the_first_eV": {"r²SCAN+rVV10": -1.64, "rev-vdW-DF2": -1.46, "optB88-vdW": -1.42, "spread": "0.22 eV (13%)"}, "loss_by_heat": {"equation": "C₅H₁₄NSi* → CH₂* + C₄H₁₂NSi*", "doubts": ["Only the scission of one of each molecule's Si–C bonds was searched. Its other bonds may part far sooner.", "Some of these results are doubtful; see the notes after them."], "reaction_energy_eV": {"r²SCAN+rVV10": -0.34, "rev-vdW-DF2": -0.27, "optB88-vdW": -0.13, "spread": "0.21 eV (62%)"}, "vibrations": "calculated and estimated", "log10_rate_of_crossing_its_top_per_molecule_per_second": {"r²SCAN+rVV10": [10.1, 10.6, 11.0], "rev-vdW-DF2": [10.3, 10.8, 11.1], "optB88-vdW": [9.4, 10.1, 10.5], "spread": [0.9, 0.7, 0.6]}, "notes_on_the_results": {"doubts": ["By r²SCAN+rVV10 at 400 °C its product mostly falls back, so its rate of crossing is an upper limit on its decomposing by this path.", "In C₅H₁₄NSi* → CH₂* + C₄H₁₂NSi* nothing was followed to the gas. Its products lie where the path ended, which may be far above their lowest places. So the molecule may decompose nearly as fast as it crosses that top."]}}, "loss_by_H₂": {"equation": "C₅H₁₄NSi* + H₂ → SiMe₃(NMe₂) + H*", "doubts": ["Some of these results are doubtful; see the notes after them."], "reaction_energy_with_the_by_product_in_the_gas_eV": {"r²SCAN+rVV10": 0.46, "rev-vdW-DF2": 0.46, "optB88-vdW": 0.58, "spread": "0.12 eV (26%)"}, "vibrations": "calculated", "notes_on_the_results": {"doubts": ["Its path passes through a minimum at -1.47 eV in r²SCAN+rVV10, and its rate includes the wait there, with another state's vibrations standing in for that minimum's.", "This is of H₂'s binding. The bound molecule has a bond far longer than in the gas (H–H, by 25%), so it's only loosely called whole.", "The layer is crowded, in that its weakest molecule gains 0.4 eV less than a lone one in r²SCAN+rVV10. Any one molecule's loss can relieve that, so a fast loss may only thin the layer."]}}}, "fluorinated HfO₂": {"form": "a layer of C₂H₆N from SiMe₃(NMe₂), held by N–Hf bonds, in place of some of the face's F (SiMe₃(NMe₂) + F* → C₂H₆N* + SiC₃H₉F)", "doubts": ["Some of these results are doubtful; see the notes after them."], "molecules_in_the_cell": 3, "molecules_per_nm2": 2.5, "height_Å": 1.8, "bonds_to_the_face": {"N–Hf": {"for_each_molecule": 2.0, "mean_Å": 2.29}}, "share_of_the_face_hidden_from_above": 0.51, "widest_opening_from_above_Å": 5.1, "widest_opening_with_one_missing_Å": 7.0, "energy_of_adding_the_first_eV": {"r²SCAN+rVV10": -0.38, "rev-vdW-DF2": -0.3, "optB88-vdW": -0.39, "HSE06-D3(BJ)": -0.45, "ωB97M-V": -0.39, "spread": "0.15 eV (39%)"}, "notes_on_the_results": {"doubts": ["By r²SCAN+rVV10 this form wouldn't be taken up in 100 s at 100 Pa and then stay for a second, between 100 and 300 °C, so the layer may not form.", "The layer that we call full hides 51% of the face, not counting the face's own groups, and has an opening 5.1 Å wide. Molecules in another form might fill that."]}}}, "precursor_on_a_full_layer": {"fluorinated HfO₂": {"note": "These take the layer as given, though r²SCAN+rVV10 doesn't show it to stay at 250 or 400 or 550 °C.", "cell": "1.19 nm², with 121 atoms in the slab and its layer, 1×1 k-points and a cutoff of 570 eV", "whole_molecule": {"held_by": "no bond or hydrogen bond, going by distances", "shortest_distances_Å": {"its Cl to the face's Hf": 3.29}, "height_of_its_Mo_above_the_undisturbed_layer's_highest_heavy_atom_Å": 1.0, "bader_charge_of_the_bound_molecule_e": -0.03, "binding_energy_eV": {"r²SCAN+rVV10": -0.96, "rev-vdW-DF2": -0.79, "optB88-vdW": -1.07, "HSE06-D3(BJ)": -1.22, "spread": "0.43 eV (45%)"}, "vibrations": "estimated", "desorption": {"log10_prefactor_per_second_at_400_C": 16.5, "log10_rate_constant_per_second": {"r²SCAN+rVV10": [8.7, 10.5, 11.6], "rev-vdW-DF2": [10.3, 11.8, 12.6], "optB88-vdW": [9.6, 10.9], "HSE06-D3(BJ)": [6.2, 8.5, 9.9]}}}, "fastest_reaction_by_r²SCAN+rVV10_at_400_C": {"equation": "[C₂H₆N]* + MoCl₅ → Cl* + [C₂H₆N]MoCl₄, where the inhibitor's group is in square brackets", "doubts": ["Some of these results are doubtful; see the notes after them."], "sort": "an attack at the N that anchors the inhibitor, with a ligand going to the face's Hf", "lengths_at_its_top_Å": {"Mo–Cl, parting": 2.4, "Mo–N, forming": 4.36, "Cl–Hf, forming": 3.64}, "reaction_energy_with_the_by_product_in_the_gas_eV": {"r²SCAN+rVV10": -1.0, "rev-vdW-DF2": -0.97, "optB88-vdW": -0.89, "HSE06-D3(BJ)": -1.01, "spread": "0.12 eV (12%)"}, "vibrations": "estimated", "log10_prefactor_per_second_at_400_C": 11.2, "notes_on_the_results": {"doubts": ["Its saddle is so flat that the precursor's and the reacting atoms' vibrations show no unstable mode, so it may be only a shoulder.", "Other bonds changed too, or an inhibitor was pushed up, and the energies include that."]}}, "other_reactions": [{"equation": "MoCl₅ → MoCl₄* + Cl*", "doubts": ["Some of these results are doubtful; see the notes after them."], "notes_on_the_results": {"doubts": ["At 400 °C its product mostly falls back.", "The search drew one of the face's own O atoms 2.5 Å up in the products, and the energies include that. No barrier to that was calculated.", "Other bonds changed too, or an inhibitor was pushed up, and the energies include that."]}}]}}, "precursor_on_a_layer_with_one_molecule_missing": {"Mo(110)": {"note": "These take the layer as given, though r²SCAN+rVV10 doesn't show it to stay at 250 or 400 or 550 °C.", "cell": "1.54 nm², with 130 atoms in the slab and its layer, 2×2 k-points and a cutoff of 510 eV", "not_searched": ["No further reaction was searched, since in the learned potential the precursor reacts freely with the face itself."], "whole_molecule": {"held_by": "bonding of its Mo to the face's Mo and bonding of its Cl to the face's Mo", "shortest_distances_Å": {"its Cl to the face's Mo": 2.45, "its Mo to the face's Mo": 2.63}, "height_of_its_Mo_above_the_undisturbed_layer's_highest_heavy_atom_Å": -2.5, "bader_charge_of_the_bound_molecule_e": -1.97, "binding_energy_eV": {"r²SCAN+rVV10": -7.35, "rev-vdW-DF2": -6.75, "optB88-vdW": -6.74, "spread": "0.61 eV (8%)"}, "vibrations": "estimated", "desorption": {"log10_prefactor_per_second_at_400_C": 18.1, "log10_rate_constant_per_second": {"r²SCAN+rVV10": [-51.4, -35.9, -26.1], "rev-vdW-DF2": [-45.7, -31.4, -22.4], "optB88-vdW": [-45.6, -31.4, -22.4], "spread": [5.8, 4.5, 3.7]}}}, "fastest_reaction_by_r²SCAN+rVV10_at_400_C": {"equation": "MoCl₅ → MoCl₄* + Cl*", "doubts": ["Some of these results are doubtful; see the notes after them."], "sort": "scission of its Mo–Cl bond", "vibrations": "from the clean face and estimated", "notes_on_the_results": {"doubts": ["No barrier was found on the path to its product, so its rate is an upper limit.", "That nothing hinders its way from the gas is the learned potential's finding alone."]}}, "other_reactions": [{"equation": "MoCl₅ → its products* (Mo–Cl parted)", "doubts": ["Some of these results are doubtful; see the notes after them."], "notes_on_the_results": {"doubts": ["No barrier was found.", "That nothing hinders its way from the gas is the learned potential's finding alone."]}}]}}, "comparison": {"about": "These are calculated steps on ideal slabs, and no forecast of whether or where a film grows, even where the methods agree. A rule that we built on such steps called 22 of 50 published cases of selective deposition rightly (44%), where always saying “no selectivity” gets 25. What follows comes from the same states as the rates above. The precursor's uptake is how often an empty site gains it for at least a second. Where the bound molecule stays that long, every collision is assumed to count, less any that a calculated saddle before that state turns back. Otherwise it's the collisions times the chance of its likeliest reaction that leaves its central atom there. It has a range where a product can fall back or carry that atom off, or where the whole molecule, if it ignored its neighbours, would fill most sites but leaves within a second, as the further step that uses that state up takes a second or no time. Where r²SCAN+rVV10 has a by-product leave within that second, its calculated exit is the further step, and gives no range. By our own criterion the inhibitor stays where a lone molecule takes the layer's form within 100 s at 100 Pa, and then can't return to the gas within a second. A form that loses an H to a metal, or an acidic one to a bare metallic nitride's N or a metal's adsorbed O (whose hop to the metal is assumed), stays instead unless it's over 0.2 eV uphill in free energy, with that H adsorbed or gone as H₂ at 0.1 Pa, and always where we lack the H's energy. The layer is then taken to be complete, unless heat removes one of its molecules, or takes one over the top of a scission on a metal (other than a β hydrogen's), within a second, which may only thin it, and the precursor then has no rate. Nor has it where a form that wouldn't last crosses such a top, or loses one of two fragments other than H, sooner than it returns to the gas. Otherwise, where no form stays the surface is taken to be clean, though a few molecules may still break there, and where only another form does, whose layer wasn't calculated, the precursor has no rate. A layer is full by our own cut-off on what a further molecule gains, and a missing molecule's site is as it was before the inhibitor came. Further bonds, cross-links and reactions of a molecule's leftover ligands are left out, and only a few sorts of loss were searched. A form that has given off a by-product is assumed not to return, though on a hydroxylated oxide it might, by taking a neighbouring OH's proton.", "the_inhibitor's_fate": {"Mo(110)": {"note": "These leave out a possible way of decomposing, which wasn't searched.", "r²SCAN+rVV10": ["thins or decomposes", "thins or decomposes", "thins or decomposes"], "rev-vdW-DF2": ["thins or decomposes", "thins or decomposes", "thins or decomposes"], "optB88-vdW": ["thins or decomposes", "thins or decomposes", "thins or decomposes"]}, "fluorinated HfO₂": {"note": "These leave out its decomposition, which has no calculated rate.", "r²SCAN+rVV10": ["reacts too slowly to stay", "reacts too slowly to stay", "reacts too slowly to stay"], "rev-vdW-DF2": ["reacts too slowly to stay", "reacts too slowly to stay", "reacts too slowly to stay"], "optB88-vdW": ["reacts too slowly to stay", "reacts too slowly to stay", "stays"], "HSE06-D3(BJ)": ["reacts too slowly to stay", "reacts too slowly to stay", "reacts too slowly to stay"], "ωB97M-V": ["reacts too slowly to stay", "reacts too slowly to stay", "stays"]}}, "log10_of_the_precursor's_uptake_on_Mo(110)_over_that_on_fluorinated HfO₂": {"without the inhibitor": {"r²SCAN+rVV10": [0.0, "0.0 to 1.9", "0.0 to 4.6"], "rev-vdW-DF2": ["0.0 to 2.1", "0.0 to 5.5", "0.0 to 7.6"], "optB88-vdW": [0.1, "0.0 to 3.3", "0.0 to 5.8"], "spread": [2.1, 3.6, 3.0]}}, "at_400_C": {"without the inhibitor": "By r²SCAN+rVV10, on Mo(110) the precursor binds by 6.8 eV and stays, and is assumed to be taken up at every collision, which is an upper limit, as any barrier on its way in is left out. On fluorinated HfO₂ the precursor is taken up by reacting (MoCl₅ → MoCl₄* + Cl*), at about 10^2 s⁻¹, or at about 10^4 s⁻¹ if that product, which can fall back, is used up at once. On fluorinated HfO₂ that reaction may have an easier way than the one that is given, so the rate may be too low. Its calculated uptake is left undecided between the two by all 3 methods. It's over 1 s⁻¹ on both by r²SCAN+rVV10 and optB88-vdW."}}}